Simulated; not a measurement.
{"material": "amorphous SiO₂/largely crystalline HfO₂ with an oxide layer of 75% Ta and 25% Nb", "family": "dipole layers between amorphous silica and largely crystalline hafnia", "design": {"dopant": "Ta", "codopant": "Nb", "share": 25}, "added_cations_1e14_per_cm2": {"Nb": 1.81, "Ta": 5.44}, "method": "Learned potentials made this structure. NEP89 quenched the two films, and PET-MAD relaxed them, and then, with every mass set to 25 u, melted the middle of the stack at 5000 K, held it at 3200 K for 4.5 ps, cooled it to 1400 K in 9 ps and then to 100 K, and relaxed it. r²SCAN at 500 eV (PAW, Γ point, dipole correction) then relaxed it for up to 12 steps, towards 0.12 eV/Å. Atoms tagged 0 stayed where the potentials put them, and those tagged 2 moved as one body. The undoped stacks' and crystalline oxides' values were calculated beforehand in the DFT code, with the same PAW files. A threshold shift is the vacuum step of a blank, which is the same stack with a layer of HfO₂, less this stack's.", "check_against_measurements": "This method missed its check: for six elements, differences between mean shifts were 0.32 V off, where 0.25 was allowed and predicting no change gives 0.44. That supports a large change's direction, and not its size. The other quantities are unchecked. No measured shift was compared for Nb.", "limits": "There is no silicon channel, gate metal or fixed charge, and the layer was put at the interface by hand. The potentials have no explicit long-range electrostatics. PET-MAD's energies favour large dipoles more than r²SCAN's do, so it probably exaggerates differences between layers. The slab's free faces can set its gap. The melt's height is fixed by an assumed volume for each oxide, which the added thickness mostly repeats.", "note": "This is one small glass. Its step scatters from glass to glass by 0.6 to 1.2 V, depending on the layer, so only the mean of many is a prediction. A state's shares are as the DFT code divides it among the atoms, and another division would give other shares.", "zero_of_the_shifts": "The blank only adds HfO₂ to HfO₂, which should shift nothing, yet its vacuum step lies 0.26 ± 0.05 V from that of the stack with no layer, for an unknown cause. So the zero of these shifts is unsure by about that much, and those from the blank were mostly more negative than the measured ones. This layer's mean shift is negative from the blank and positive from the stack with no layer, so the calculation doesn't show which way it moves a threshold.", "threshold_shift_of_all_cells_V": {"mean": -0.196, "standard_error": 0.076, "cells": 127, "mean_from_the_stack_with_no_layer": 0.067}, "r2SCAN": {"vacuum_step_hafnia_less_silica_eV": -0.892, "slab_gap_eV": 3.813, "highest_filled_state_shares": {"Si": 0.0, "O": 0.96, "Hf": 0.04, "Ta": 0.0, "Nb": 0.0}, "lowest_empty_state_shares": {"Si": 0.0, "O": 0.33, "Hf": 0.07, "Ta": 0.03, "Nb": 0.57}, "threshold_shift_V": -0.961, "largest_force_left_eV_per_angstrom": 0.107, "dopants": {"Nb": {"effective_coordination_number": 4.36, "oxygen_bond_angstrom": 1.918, "share_of_its_oxygens_on_Si": 0.09, "share_of_its_oxygens_on_Hf": 0.73}, "Ta": {"effective_coordination_number": 4.98, "oxygen_bond_angstrom": 1.93, "share_of_its_oxygens_on_Si": 0.09, "share_of_its_oxygens_on_Hf": 0.65}}, "Si_O_Si_bridges": 46, "oxygens_on_one_Si": 4, "O_O_bonds": 0}, "structure_from_the_learned_potentials": {"cell_angstrom": [10.5, 10.5, 30.0], "elements": "Si Si Si O O O O O Si O O O O O O O O O Si O Si O O O Si O O O O O Si O Si O O Si Si O Si Si Si O O O Si O O O Si O O Si O Si Si O O O O O O O O Si O O O Si Si O Si Si Hf O O Hf Hf O Hf O O O O O O Hf O Hf O Hf Hf O O Hf Hf O O O O Hf O O Hf O O O O Hf Hf Hf O Hf O O O O O Hf O O O O O Hf O Hf Hf O Hf O O O Hf O Hf O O O O O Hf O O O O Ta O O O O O O O O Nb O O O O Nb O Ta O O Ta Ta O O O Ta Ta O", "tags": "1010001100100101101101001010101101011000111101100110110100011001010110001221222122211212222212121222111211211122111121211121212211112222212111211111111111111111111111111111", "positions_angstrom": [[4.894, 7.966, 11.436], [5.356, 6.507, 6.021], [5.514, 1.64, 9.312], [4.18, 5.397, 5.86], [1.628, 4.806, 5.789], [1.114, 8.47, 7.955], [4.816, 2.639, 10.338], [4.977, 3.964, 12.499], [8.049, 5.33, 6.233], [6.78, 2.412, 8.686], [1.337, 1.467, 13.754], [6.089, 2.103, 6.169], [2.906, 4.525, 8.084], [3.06, 2.168, 12.187], [0.042, 10.028, 6.157], [8.15, 3.994, 15.067], [5.094, 6.594, 12.258], [6.75, 5.894, 5.428], [2.845, 5.611, 9.289], [5.627, 9.163, 12.234], [1.043, 8.726, 6.363], [5.52, 7.92, 9.944], [2.514, 9.02, 5.804], [9.442, 9.755, 8.489], [0.269, 1.898, 9.737], [4.476, 9.098, 7.707], [3.302, 8.137, 11.223], [7.927, 3.803, 6.741], [2.192, 9.981, 12.508], [8.487, 1.21, 6.938], [0.311, 4.814, 10.629], [1.162, 1.081, 10.834], [0.017, 8.71, 9.113], [0.337, 5.011, 12.253], [3.513, 2.834, 6.148], [1.92, 1.048, 12.268], [8.478, 1.752, 11.873], [0.571, 7.324, 5.703], [4.574, 1.642, 6.521], [4.758, 7.742, 8.541], [4.593, 2.485, 11.909], [9.29, 1.819, 10.454], [5.845, 0.282, 10.132], [5.427, 1.269, 12.558], [0.358, 5.767, 6.142], [0.8, 3.403, 9.975], [0.837, 8.991, 10.475], [5.62, 6.753, 7.604], [9.351, 6.058, 8.667], [1.429, 5.85, 10.046], [9.339, 5.036, 9.936], [4.083, 9.208, 6.127], [3.847, 5.149, 10.478], [1.3, 5.976, 13.235], [9.804, 0.37, 7.361], [9.57, 7.458, 9.41], [4.896, 7.964, 5.402], [0.142, 5.61, 7.762], [4.504, 1.344, 8.125], [7.749, 0.295, 11.896], [2.805, 5.413, 12.939], [0.369, 1.413, 8.065], [4.37, 0.25, 5.703], [4.125, 5.32, 12.058], [9.456, 5.36, 5.406], [1.175, 7.506, 12.655], [3.315, 7.041, 8.708], [1.833, 8.619, 11.696], [6.171, 0.087, 11.717], [8.207, 6.273, 7.554], [3.06, 4.377, 6.461], [7.349, 2.369, 7.15], [6.527, 7.616, 18.928], [9.901, 5.234, 24.542], [6.405, 8.041, 24.597], [8.211, 0.064, 20.392], [1.155, 9.192, 24.166], [9.903, 10.484, 24.543], [8.152, 3.942, 24.171], [7.665, 5.798, 12.946], [1.153, 7.722, 22.776], [1.152, 5.198, 22.584], [2.902, 5.234, 24.537], [1.063, 1.634, 19.018], [7.72, 1.297, 18.927], [2.903, 1.359, 23.067], [2.344, 9.024, 20.506], [8.155, 9.191, 24.17], [6.4, 2.792, 24.598], [6.402, 1.355, 23.073], [1.153, 3.942, 24.165], [8.151, 2.471, 22.784], [6.47, 6.277, 20.834], [2.904, 6.608, 23.067], [8.221, 4.968, 20.445], [4.662, 10.448, 22.585], [5.945, 1.694, 16.892], [2.904, 8.044, 24.593], [4.658, 5.199, 22.586], [4.654, 3.942, 24.168], [2.932, 1.185, 20.868], [2.798, 7.58, 17.476], [1.085, 0.162, 20.43], [8.154, 7.721, 22.781], [6.508, 6.849, 16.853], [6.311, 4.382, 17.202], [8.152, 5.195, 22.587], [4.753, 5.026, 20.37], [9.773, 7.682, 19.092], [10.346, 3.123, 18.22], [4.656, 7.723, 22.779], [9.901, 1.356, 23.07], [8.811, 6.675, 15.454], [10.043, 3.983, 20.155], [8.354, 8.542, 17.669], [4.614, 7.215, 15.291], [8.152, 10.446, 22.588], [8.188, 5.168, 16.716], [6.402, 5.232, 24.545], [9.859, 1.102, 21.038], [3.064, 6.43, 20.821], [10.213, 4.919, 17.129], [1.152, 10.448, 22.583], [2.975, 2.571, 19.145], [9.906, 8.044, 24.594], [4.562, 10.406, 20.475], [4.657, 9.192, 24.168], [1.151, 2.471, 22.776], [1.266, 5.148, 20.42], [4.932, 1.367, 19.1], [6.368, 0.653, 21.043], [1.157, 6.694, 19.092], [6.404, 6.606, 23.071], [4.654, 2.473, 22.778], [9.902, 6.607, 23.069], [6.404, 10.482, 24.546], [2.904, 10.485, 24.536], [4.617, 3.718, 18.805], [2.901, 2.794, 24.592], [10.183, 9.532, 19.587], [1.429, 6.062, 16.838], [3.482, 9.941, 18.56], [9.904, 2.794, 24.595], [7.844, 8.619, 20.081], [3.181, 5.075, 16.493], [5.76, 8.599, 15.843], [8.331, 3.591, 18.196], [5.565, 4.802, 14.768], [5.794, 9.194, 17.64], [0.136, 7.763, 17.064], [8.212, 6.199, 18.787], [1.639, 4.129, 18.536], [9.264, 1.694, 13.32], [6.602, 3.747, 20.266], [7.089, 4.323, 13.557], [4.738, 6.365, 18.766], [4.558, 10.058, 15.554], [10.28, 2.113, 16.349], [9.847, 6.473, 20.902], [3.191, 7.84, 19.25], [10.088, 9.903, 15.126], [9.113, 8.38, 15.996], [3.117, 1.798, 17.162], [2.924, 3.919, 20.719], [4.946, 5.565, 16.326], [4.422, 0.524, 17.226], [7.538, 3.03, 12.09], [4.978, 8.499, 20.045], [1.082, 6.004, 14.821], [10.313, 1.196, 14.77], [6.478, 2.724, 18.423], [7.415, 9.019, 15.098]]}, "structure_after_r2SCAN": {"cell_angstrom": [10.5, 10.5, 30.0], "elements": "Si Si Si O O O O O Si O O O O O O O O O Si O Si O O O Si O O O O O Si O Si O O Si Si O Si Si Si O O O Si O O O Si O O Si O Si Si O O O O O O O O Si O O O Si Si O Si Si Hf O O Hf Hf O Hf O O O O O O Hf O Hf O Hf Hf O O Hf Hf O O O O Hf O O Hf O O O O Hf Hf Hf O Hf O O O O O Hf O O O O O Hf O Hf Hf O Hf O O O Hf O Hf O O O O O Hf O O O O Ta O O O O O O O O Nb O O O O Nb O Ta O O Ta Ta O O O Ta Ta O", "tags": "1010001100100101101101001010101101011000111101100110110100011001010110001221222122211212222212121222111211211122111121211121212211112222212111211111111111111111111111111111", "positions_angstrom": [[4.902, 7.967, 11.42], [5.356, 6.507, 6.021], [5.516, 1.636, 9.307], [4.18, 5.397, 5.86], [1.628, 4.806, 5.789], [1.114, 8.47, 7.955], [4.821, 2.641, 10.318], [4.944, 3.949, 12.477], [8.049, 5.33, 6.233], [6.78, 2.412, 8.686], [1.358, 1.548, 13.73], [6.089, 2.103, 6.169], [2.906, 4.525, 8.084], [3.044, 2.166, 12.093], [0.042, 10.028, 6.157], [8.188, 4.026, 14.811], [5.084, 6.582, 12.217], [6.75, 5.894, 5.428], [2.846, 5.61, 9.28], [5.655, 9.147, 12.231], [1.043, 8.726, 6.363], [5.532, 7.922, 9.932], [2.514, 9.02, 5.804], [9.442, 9.755, 8.489], [0.252, 1.906, 9.7], [4.476, 9.098, 7.707], [3.318, 8.191, 11.204], [7.927, 3.803, 6.741], [2.162, 10.006, 12.498], [8.487, 1.21, 6.938], [0.311, 4.796, 10.571], [1.071, 1.096, 10.853], [0.017, 8.71, 9.113], [0.315, 4.981, 12.184], [3.513, 2.834, 6.148], [1.894, 1.072, 12.249], [8.428, 1.796, 11.703], [0.571, 7.324, 5.703], [4.574, 1.642, 6.521], [4.758, 7.742, 8.541], [4.585, 2.471, 11.881], [9.228, 1.852, 10.285], [5.815, 0.267, 10.119], [5.401, 1.248, 12.541], [0.358, 5.767, 6.142], [0.817, 3.398, 9.921], [0.851, 9.026, 10.448], [5.62, 6.753, 7.604], [9.351, 6.058, 8.667], [1.424, 5.851, 10.02], [9.331, 5.009, 9.902], [4.083, 9.208, 6.127], [3.854, 5.135, 10.447], [1.269, 5.972, 13.117], [9.804, 0.37, 7.361], [9.579, 7.452, 9.418], [4.896, 7.964, 5.402], [0.142, 5.61, 7.762], [4.504, 1.344, 8.125], [7.75, 0.317, 11.822], [2.779, 5.414, 12.87], [0.369, 1.413, 8.065], [4.37, 0.25, 5.703], [4.115, 5.31, 12.027], [9.456, 5.36, 5.406], [1.158, 7.506, 12.561], [3.315, 7.041, 8.708], [1.841, 8.649, 11.666], [6.169, 0.082, 11.7], [8.207, 6.273, 7.554], [3.06, 4.377, 6.461], [7.349, 2.369, 7.15], [6.528, 7.773, 18.557], [9.914, 5.357, 24.136], [6.417, 8.164, 24.192], [8.237, 0.207, 19.983], [1.167, 9.315, 23.761], [9.916, 10.607, 24.138], [8.165, 4.064, 23.766], [7.724, 5.788, 12.634], [1.166, 7.845, 22.37], [1.164, 5.32, 22.178], [2.914, 5.357, 24.132], [1.086, 1.774, 18.65], [7.753, 1.447, 18.52], [2.916, 1.481, 22.662], [2.268, 9.114, 20.1], [8.168, 9.314, 23.765], [6.413, 2.914, 24.193], [6.415, 1.478, 22.667], [1.165, 4.065, 23.76], [8.163, 2.593, 22.379], [6.466, 6.411, 20.412], [2.916, 6.731, 22.662], [8.206, 5.073, 20.02], [4.674, 10.57, 22.18], [5.934, 1.883, 16.517], [2.917, 8.167, 24.188], [4.671, 5.321, 22.18], [4.666, 4.064, 23.763], [2.948, 1.292, 20.469], [2.755, 7.716, 17.107], [1.084, 0.295, 20.035], [8.166, 7.844, 22.376], [6.509, 7.04, 16.518], [6.352, 4.542, 16.93], [8.165, 5.318, 22.182], [4.752, 5.154, 19.979], [9.75, 7.83, 18.733], [10.292, 3.243, 17.968], [4.668, 7.845, 22.374], [9.913, 1.478, 22.665], [8.759, 6.769, 15.092], [10.069, 4.108, 19.878], [8.341, 8.731, 17.302], [4.556, 7.346, 15.021], [8.165, 10.568, 22.183], [8.198, 5.306, 16.378], [6.415, 5.355, 24.139], [9.871, 1.26, 20.626], [3.086, 6.562, 20.426], [10.156, 4.987, 16.855], [1.164, 10.57, 22.178], [2.975, 2.699, 18.762], [9.919, 8.166, 24.188], [4.594, 10.546, 20.082], [4.669, 9.315, 23.763], [1.163, 2.594, 22.371], [1.272, 5.276, 20.065], [4.932, 1.515, 18.715], [6.389, 0.792, 20.632], [1.162, 6.827, 18.754], [6.417, 6.728, 22.666], [4.666, 2.595, 22.373], [9.915, 6.73, 22.664], [6.416, 10.605, 24.141], [2.917, 10.607, 24.131], [4.593, 3.865, 18.399], [2.914, 2.917, 24.186], [10.164, 9.693, 19.191], [1.428, 6.088, 16.634], [3.462, 10.1, 18.198], [9.916, 2.916, 24.19], [7.844, 8.761, 19.706], [3.181, 5.172, 16.175], [5.74, 8.737, 15.476], [8.297, 3.811, 18.056], [5.664, 5.007, 14.559], [5.779, 9.375, 17.265], [0.073, 7.8, 16.745], [8.211, 6.37, 18.407], [1.617, 4.274, 18.167], [9.325, 1.846, 13.062], [6.53, 3.872, 19.947], [7.087, 4.379, 13.334], [4.738, 6.481, 18.326], [4.56, 10.215, 15.172], [10.123, 2.185, 16.182], [9.834, 6.602, 20.505], [3.163, 7.995, 18.87], [10.069, 10.0, 14.82], [9.099, 8.471, 15.647], [3.115, 1.935, 16.778], [2.928, 4.039, 20.338], [4.925, 5.741, 16.104], [4.432, 0.676, 16.839], [7.412, 3.013, 11.894], [4.958, 8.624, 19.658], [0.987, 5.994, 14.673], [10.244, 1.314, 14.588], [6.462, 2.878, 18.079], [7.407, 9.108, 14.733]]}, "run_times": ["melt and quench of 2 cells with the learned potential PET-MAD, 64 runs (172 atoms): 3,466 to 6,627 s each on 4 vCPUs (AMD EPYC, Intel Xeon).", "r²SCAN relaxation, 128 runs (172 atoms): 137 to 808 s each on 16 vCPUs (AMD EPYC, Intel Xeon).", "HSE06 single point, 4 runs (172 atoms): 474 to 618 s each on 16 vCPUs (AMD EPYC)."]}